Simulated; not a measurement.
{"formula": "RbAc(HF2)2F2", "space_group": "C2/c", "property": "band gap", "method": {"name": "HSE06, without phonons or spin–orbit coupling, but for the values that name the coupling", "program": "dft"}, "notes": ["The change that spin–orbit coupling makes to the gap is from HSE06 made self-consistent with it."], "values": {"band_gap_eV": 8.9, "gap_type": "direct", "valence_top_at": "Γ", "conduction_bottom_at": "Γ", "least_direct_gap_eV": 8.9, "band_gap_with_spin_orbit_eV": 8.82, "least_direct_gap_with_spin_orbit_eV": 8.82}, "structure": {"cell": {"a": 9.065, "b": 9.527, "c": 7.891, "beta": 125.89}, "sites": [["Rb", "4e", 0, 0.1503, 0.25], ["Ac", "4e", 0, 0.595, 0.25], ["H", "8f", 0.2003, 0.0936, 0.7324], ["F", "8f", 0.0755, 0.3865, 0.4841], ["F", "8f", 0.1941, 0.0117, 0.6275], ["F", "8f", 0.2058, 0.1755, 0.8432]], "relaxed_in": "r²SCAN", "starting_structure": "a calculated one from the Alexandria database"}, "ground_state": {"method": "r²SCAN", "program": "dft", "energy_above_hull_meV_per_atom": 37, "band_gap_eV": 7.61, "band_gap_with_spin_orbit_eV": 7.55, "magnetic_order": "none"}, "notes_on_the_results": {"on_the_method": {"known_error": "In our tests on 19 halides to which it gave over 6 eV, HSE06 was 2 eV narrower than the measured gap on average."}}, "run_times": {"this_property": ["HSE06 single point with band energies (20 atoms, 16 k-points, bands at 4 k-points): 29 s on 16 vCPUs (Intel Xeon).", "HSE06 single point (20 atoms, 16 k-points): 14 s on 16 vCPUs (Intel Xeon).", "HSE06+SOC single point (20 atoms, 16 k-points): 8.2 min on 32 vCPUs (Intel Xeon).", "Together these used 4.6 vCPU-hours."]}}